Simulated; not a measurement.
{"formula": "Mg3Ni2In", "space_group": "Fd-3m", "property": "electric field gradients and quadrupole couplings", "method": {"name": "r²SCAN", "program": "our DFT code", "known_error": "In our tests on 74 crystals, 83 quadrupole couplings of various elements lay typically 10% from the measured ones, and within 25% four times in five, though small ones can be far off."}, "notes": ["The gradients are for atoms at rest. Vzz is the tensor's principal value of largest size. A coupling is the size of eQVzz/h, for the isotope's tabulated quadrupole moment Q (Stone, IAEA, INDC(NDS)-0833, 2021).", "Spin–orbit coupling is left out, which can move the gradients at and beside In. In our tests it moved some heavy elements' by next to nothing, and Bi's in Bi₂Se₃ by over half.", "The gradient at Ni is less sure than the known error says. In our repeats of gradients over 0.3 × 10²¹ V/m² that passed our other checks, our DFT code's and VASP's sizes differed by over a quarter at 17 of 48 sites of Ni and 12 of 44 of Ir, against 4% of all others."], "caution": "Some of these results are doubtful; see the notes after them.", "values": {"sites": {"Mg": {"Vzz_1e21_V_per_m2": -1.53, "asymmetry": 0.33, "isotope": "25Mg", "quadrupole_coupling_size_MHz": 7.34, "highest_NQR_line_MHz": 2.16}, "Ni": {"Vzz_1e21_V_per_m2": -1.84, "asymmetry": 0.0, "isotope": "61Ni", "quadrupole_coupling_size_MHz": 7.19, "highest_NQR_line_MHz": 3.59}, "In": {"Vzz_1e21_V_per_m2": -10.6, "asymmetry": 0.0, "Vzz_axis": "along ⟨111⟩", "isotope": "115In", "quadrupole_coupling_size_MHz": 197, "highest_NQR_line_MHz": 32.9}}}, "structure": {"origin_choice": 2, "cell": {"a": 11.78}, "sites": [["Mg", "48f", 0.4333, 0.125, 0.125], ["Ni", "32e", 0.2106, 0.2106, 0.2106], ["In", "16c", 0, 0, 0]], "relaxed_in": "r²SCAN", "starting_structure": "a guess, made by putting other elements into another crystal's structure, and relaxing or resizing it with learned potentials"}, "ground_state": {"method": "r²SCAN", "program": "our DFT code", "energy_above_hull_meV_per_atom": 3, "magnetic_order": "none"}, "notes_on_the_results": {"notes": ["Among the atoms of In, Vzz lies along 4 different directions.", "By Löwdin's projections, In's p orbital along the axis of Vzz holds 0.96 electrons, and the two across it 1.08 each on average. These counts move charge from anions to cations, so they compare only between sites with like neighbours, and to about 0.03 electron. In our tests an imbalance of under 0.2 electron followed the gradient poorly.", "At Mg and Ni, a coarser mesh of k-points may change the gradient by up to a quarter, or by 0.04 × 10²¹ V/m² where it is small."]}, "run_times": {"this_property": ["Our DFT code, r²SCAN single point with electric field gradients (24 atoms, 8×8×8 k-mesh): 22 s on 16 vCPUs (Intel Xeon).", "Our DFT code, r²SCAN single point with electric field gradients (24 atoms, 6×6×6 k-mesh): 41 s on 4 vCPUs (Intel Xeon).", "Our DFT code, r²SCAN single point (24 atoms, 6×6×6 k-mesh): 52 s on 4 vCPUs (Intel Xeon).", "Together these used 12 vCPU-minutes."]}}